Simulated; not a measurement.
{"formula": "Ba2YInSe5", "space_group": "Cmc2_1", "property": "relaxed structure and ground state", "method": {"name": "PBE", "program": "VASP 6.6.1", "in_general": "The crystal is relaxed with density functional theory in VASP, a plane-wave PAW code, using PBE, a GGA functional, with spin. DFT starts from a learned potential's guess (PET-MAD or PET-OMat) where that lies near the starting structure, and from the starting structure too where the guess goes far. A few collinear magnetic orders are tried wherever a moment survives, and the relaxation keeps the starting symmetry unless such an order lowers it. All this is at 0 K, for perfectly ordered crystals, without zero-point energy, spin–orbit coupling, a Hubbard U or long-range dispersion forces. VASP gives the energies, forces and stresses, and our own optimiser moves the atoms and the cell, with the stress corrected for the finite cutoff."}, "structure": {"cell": {"a": 4.303, "b": 19.117, "c": 13.482}, "sites": [["Ba", "4a", 0, 0.1185, 0], ["Ba", "4a", 0, 0.1318, 0.3654], ["Y", "4a", 0, 0.2099, 0.6611], ["In", "4a", 0, 0.4459, 0.2444], ["Se", "4a", 0, 0.0506, 0.6301], ["Se", "4a", 0, 0.2913, 0.0219], ["Se", "4a", 0, 0.3119, 0.3099], ["Se", "4a", 0, 0.3544, 0.6795], ["Se", "4a", 0, 0.4957, 0.9144]], "relaxed_in": "PBE", "starting_structure": "a measured one from the Crystallography Open Database", "before_relaxation": {"space_group": "Cmc2_1", "cell": {"a": 4.252, "b": 18.74, "c": 13.271}, "sites": [["Ba", "4a", 0, 0.1171, 0], ["Ba", "4a", 0, 0.1325, 0.3682], ["Y", "4a", 0, 0.211, 0.6635], ["In", "4a", 0, 0.4481, 0.2447], ["Se", "4a", 0, 0.0502, 0.6319], ["Se", "4a", 0, 0.291, 0.0235], ["Se", "4a", 0, 0.313, 0.3119], ["Se", "4a", 0, 0.357, 0.6816], ["Se", "4a", 0, 0.4951, 0.9156]]}}, "values": {"volume_Å3_per_atom": 30.81, "density_g_per_cm3": 5.23, "formation_energy_eV_per_atom": -1.654, "band_gap_eV": 1.17, "least_direct_gap_eV": 1.17, "magnetic_order": "none"}, "measured": ["Measured at 153 K: a = 4.252 Å, b = 18.740 Å and c = 13.271 Å (Yin et al., Inorganic Chemistry, 2012; COD 4329518). The relaxed volume is 4.9% larger. In the measured cell, the relaxed fractional coordinates put every atom within 0.05 Å of its measured place."], "notes_on_the_results": {"notes": ["Relaxed Ba₂YInSe₅: space group Cmc2_1, 18 atoms in the primitive cell, 30.81 Å³ per atom, 5.23 g/cm³", "Neighbours: Ba1 and Ba2 have 8 Se at 3.28 to 3.89 Å. Y has 6 Se at 2.77 to 3.07 Å [YSe₆ octahedron, uneven bonds, angles 84 to 98°]. In has 4 Se (1 at 2.55, 2 at 2.65 and 1 at 2.71 Å) [InSe₄, with angles of 97, 102, 109 and 121°]. Se1 has 2 In at 2.65 Å (109° apart), 1 Y at 3.07 Å and 2 Ba at 3.68 and 3.89 Å. Se2 has 2 Y at 2.86 Å (98° apart) and 3 Ba (1 at 3.32 and 2 at 3.35 Å). Se3 has 1 In at 2.71 Å, 2 Y at 2.97 Å and 3 Ba (1 at 3.52 and 2 at 3.60 Å). Se4 has 1 Y at 2.77 Å and 4 Ba (2 at 3.28 and 2 at 3.31 Å). Se5 has 1 In at 2.55 Å and 4 Ba (2 at 3.32 and 2 at 3.39 Å). The shortest Y–In distance is 3.84 Å.", "Formation energy: −1.654 eV per atom, from bcc Ba (space group Im-3m), hcp Y (space group P6_3/mmc), tetragonal In (space group I4/mmm) and trigonal Se (space group P3_121).", "Magnetism: no moments survive from a start with parallel spins.", "Band gap (PBE): 1.17 eV, direct, at Γ."]}, "run_times": {"this_calculation": ["VASP, PBE single point, 2 runs (18 atoms): 2.3 min (10 k-points, spin-polarised, light settings) and 4.1 min (81 k-points) on 32 vCPUs (AMD EPYC).", "The learned potential PET-OMat, finite-difference Hessian to precondition DFT's relaxation (18 atoms): 9 s on 4 vCPUs (AMD EPYC).", "VASP, PBE relaxation (18 atoms, 10 k-points, 6 steps): 8.9 min on 32 vCPUs (AMD EPYC).", "VASP, PBE single point with band energies (18 atoms, 20 k-points, bands at 59 k-points): 7.8 min on 32 vCPUs (AMD EPYC).", "Together these used 12 vCPU-hours."]}}